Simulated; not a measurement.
{"formula": "Ag6AuZn2", "space_group": "C2/m", "property": "orbital make-up of the electronic states", "method": {"name": "r²SCAN, with Löwdin's projections of the states", "program": "our DFT code", "known_error": "In our tests on 61 crystals, our DFT code and VASP agreed within 0.05 eV on a centre and 1 point on a share nine times in ten, but another choice of orbitals often changes a share by 10 to 60% of itself, and typically moves a centre by 0.1 eV, or by 0.3 for an early metal's d and 0.7 for a metal's p."}, "notes": ["Our DFT code projects the states on free atoms' orbitals, made orthogonal by Löwdin's method, and our own script averages over energy, so counts and shares are approximate.", "A shell's centre is the mean energy of the middle 80% of its filled states, over all its element's atoms, and its marks are the means around their 10% and 90% points. Its count includes its share of the bonds, so a formally empty shell has one too.", "In our tests against measurement (in arXiv:1505.05245 and arXiv:2007.11150), r²SCAN put the d states of Zn and Cd 1.6 to 3.2 eV too high.", "Energies are from the Fermi level, and states are counted down to −12 eV, or −17 for Zn 3d. A shell may have gaps between its marks, so its centre is a mean and needn't be a level. Weight in a distant band can pull a mark far out, and the centre too.", "Densities of states are of both spins, and are converged to about 5%, except beside narrow peaks and in dips. Those at the Fermi level are averaged over about 0.1 eV, so beside a steep edge they take in its tail.", "These states are calculated without spin–orbit coupling, which would split Au 5d."], "caution": "Some of these results are doubtful; see the notes after them.", "structure": {"cell": {"a": 10.559, "b": 2.964, "c": 10.035, "beta": 107.99}, "sites": [["Ag", "4i", 0.0198, 0, 0.3522], ["Ag", "4i", 0.3121, 0, 0.4131], ["Ag", "4i", 0.3293, 0, 0.1248], ["Au", "2a", 0, 0, 0], ["Zn", "4i", 0.3502, 0, 0.794]], "relaxed_in": "r²SCAN", "starting_structure": "a calculated one from the Alexandria database"}, "values": {"filled_shells": {"Ag 4d": {"electrons_per_atom": 9.9, "centre_eV": -4.92, "lower_mark_eV": -6.3, "upper_mark_eV": -3.7}, "Au 5d": {"electrons_per_atom": 9.8, "centre_eV": -4.84, "lower_mark_eV": -6.7, "upper_mark_eV": -3.4}, "Zn 3d": {"electrons_per_atom": 10.0, "centre_eV": -7.76, "lower_mark_eV": -8.0, "upper_mark_eV": -6.8}}, "states_at_the_fermi_level_per_eV_per_atom": 0.26, "mean_states_per_eV_per_atom_in_ranges_from_the_fermi_level": {"−1.5 to 0 eV": 0.26, "−0.3 to 0 eV": 0.25, "0 to 0.3 eV": 0.26, "0 to 1.5 eV": 0.24}, "shares_at_the_fermi_level_percent": {"Ag 4d": 9, "Au 5d": 3, "the rest": 88}, "states_at_the_fermi_level_per_eV_per_atom_of_its_element": {"Ag 4d": 0.035, "Au 5d": 0.065, "Zn 3d": 0.005}}, "ground_state": {"method": "r²SCAN", "program": "our DFT code", "energy_above_hull_meV_per_atom": 15, "magnetic_order": "none"}, "notes_on_the_results": {"notes": ["Within 1.5 eV of the Fermi level the density of states, per eV and atom and averaged over about 0.1 eV, is highest (0.28) at −0.70 eV. Within 1.5 eV of the Fermi level it is lowest (0.22) at +1.00 eV.", "The rest of the states lies in shells that aren't named, such as most elements' outer s, or in no orbital, as between the atoms. At the Fermi level it is so large that the named shells are a poor description. Most metals' empty p shells aren't projected on, so their neighbours' counts and shares take in part of that weight."]}, "run_times": {"this_property": ["Our DFT code, r²SCAN single point with density of states (9 atoms, 13×13×13 k-mesh, 23×23×23 k-mesh for the density of states): 2.9 min on 16 vCPUs (AMD EPYC)."]}}